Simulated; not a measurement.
{"formula": "BaRhO3", "space_group": "P6_3/mmc", "property": "magnetic ground state among collinear orders", "method": {"name": "r²SCAN", "program": "dft", "known_error": "On oxides and halides that come out as metals without a U in our tests, it told rightly whether a magnet has a net moment or is an antiferromagnet in 25 of 44, and gave moments to 32 of 38 that have no magnetic order. Its competing phases and elements may have used one too. Put on one zero, their energies agreed within 0.13 meV per atom in nine of ten, but about one magnetic run in fifty ended in another state."}, "notes": ["The moments are spins alone, and a site's is that within a sphere whose radius is about 0.4 of its atom's shortest bond. That holds only a third to three quarters of a 4d or 5d ion's spin.", "A label such as O1 counts that element's sites, in the structure's order.", "A real form can lie above another if it is made at high pressure or temperature. DFT can also misrank two forms, as r²SCAN puts rutile above anatase, and hcp Co above bcc.", "Without a U, r²SCAN can turn an insulating oxide or halide with moments into a metal.", "r²SCAN can give a metal moments that are too large, or that the real one lacks, and can choose the wrong order."], "caution": "Some of these results are doubtful; see the notes after them.", "values": {"magnetic_order": "ferromagnetic", "kind_of_order_is_decided_in_this_method": true, "net_moment_μB_per_formula_unit": 1.0, "magnetisation_T": 0.17, "site_moments_μB": {"Rh": 0.53, "O1": 0.17, "O2": 0.05}, "spin_polarisation_at_fermi_level_percent": -98, "whole_band_gap_of_the_insulating_spin_eV": 1.13, "list_of_orders": [{"order": "parallel spins", "energy_meV_per_magnetic_atom": 0}, {"order": "spins opposed in none of the Rh–Rh pairs at 2.62 Å and 1/3 at 3.98 Å", "energy_meV_per_magnetic_atom": 21}, {"order": "spins opposed in all of the Rh–Rh pairs at 2.62 Å and none at 3.98 Å", "energy_meV_per_magnetic_atom": 25}, {"order": "spins opposed in none of the Rh–Rh pairs at 2.62 Å and 2/3 at 3.98 Å (0.4 μB on Rh)", "energy_meV_per_magnetic_atom": 44}]}, "structure": {"cell": {"a": 5.747, "c": 9.636}, "sites": [["Ba", "2a", 0, 0, 0], ["Ba", "2c", "1/3", "2/3", 0.25], ["Rh", "4f", "1/3", "2/3", 0.6138], ["O", "6g", 0.5, 0, 0], ["O", "6h", 0.8177, 0.6354, 0.25]], "relaxed_in": "r²SCAN", "starting_structure": "a measured one from the Crystallography Open Database"}, "measured": ["Measurements find no magnetic order, from its Pauli paramagnetism (Injac et al., Acta Crystallographica Section A, 2021)."], "ground_state": {"method": "r²SCAN", "program": "dft", "energy_above_hull_meV_per_atom": 15}, "notes_on_the_results": {"notes": ["By their coarse meshes of k-points, the list's energies can be several meV off.", "The polarisation is averaged over about 0.1 eV, and is negative since it favours the minority spin.", "The crystal lies 15 meV per atom above another structure of this formula, one from our own calculations in space group Pnma.", "The pairs that O bridges at over 140° are Rh–O–Rh at 3.98 Å (180°).", "This is the lowest state found from 11 collinear starts. The list's distances and energies, per Rh, are from rougher runs with fewer k-points, on the structure relaxed from parallel spins. With the two compared states relaxed and with the full k-points, the best other state lies 16.4 meV per Rh higher. The list leaves out further states, from +47 up.", "The Rh ions lie on a symmetry axis and, by a rough count from the net moment, may have their d level partly filled. Uniform strains that split it led to no clearly lower state, but no run started from a Jahn–Teller distortion that alternates from ion to ion. So r²SCAN could have missed a gap that needs such a distortion, or an order of the orbitals or charges.", "It is a half-metal, with its gap in the majority spin.", "The ground state leaves out spin–orbit coupling, which is strong on Rh, and can change or remove the moments, and with them the order and any gap."]}}